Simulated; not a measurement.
{"material": "amorphous Zr₀.₇Ti₀.₃O₁.₄₅N₀.₃₆ on 4H-SiC", "family": "amorphous insulators on GaN and silicon carbide", "design": {"channel": "4H-SiC", "host": "Zr", "guest": "Ti", "share": 0.3, "nitrogen": 0.2}, "what": "one periodic stack of partly crystallised Zr₀.₇Ti₀.₃O₁.₄₅N₀.₃₆ and 4H-SiC(0001), with two interfaces", "formula": "Ti10Zr23C120H24N14O57Si120", "method": "Quenched from the melt with the learned potential PET-MAD, and partly relaxed in r²SCAN with the channel's inner planes held. The barriers use this stack's line-up, HSE06 edges for the channel, and dielectric-dependent PBE0 edges for the vibrating glass. The channel is two mirrored halves, whose backs are capped with hydrogen and face each other across a gap.", "check_against_measurements": {"summary": "Barriers for holes were compared with 18 photoemission values from three groups, mostly of simple oxides on GaN. A change of insulator within one group's values was 0.63 eV off, against 1.03 eV for predicting no change, but among the metal oxides alone it was hardly better than predicting no change. Barriers for electrons failed the same check (1.6 eV off, no better than no change), and oxynitrides, the interface's own dipole and the other properties are unchecked.", "properties": {"barrier for holes": {"bar": "missed, with an error in a change of 0.63 eV, where 0.5 was allowed and predicting no change gives 1.03", "least_change_taken_as_resolved": "0.65 eV"}}, "failed": {"barrier for electrons": "an error in a change of 1.63 eV, against a bar of 0.50 and 1.60 for predicting no change"}}, "known_limit": "Against 12 measured cases on GaN and SiC, ten of this method's conduction edges were within about 0.8 eV, as often high as low. MgO's was about 3 eV too low, and that of an oxide of Al and Ti 1.5 eV too high. So a change in the barrier for electrons between insulators was no better than predicting none.", "caveats": ["By our own rule, a cell is partly crystallised if its cations' strongest Bragg peak is over half a perfect crystal's. Glassy ones have 0.15 to 0.4 of it, and some lie between.", "The hybrid's gaps of these glasses can miss those of real films by about 2 eV either way. Silica's is 9.9 eV against a measured 8.9 (Afanas'ev and Stesmans, 2000), and MgO's barriers on GaN are 2.3 eV for holes and 0.1 for electrons, against a measured 1.2 and 2.8 (Supardan and colleagues, 2019)."], "quench_ps": 13.8, "partly_crystallised": true, "strongest_bragg_peak_of_the_cations": 0.538, "barriers_ev": {"electrons": -0.697, "holes": 1.463}, "r2scan_gap_at_one_k_point_ev": 1.34, "largest_force_left_ev_angstrom": 0.082, "structure_from_learned_potential": {"lattice_angstrom": [[9.228, 5.328, 0.0], [-9.228, 5.328, 0.0], [0.0, 0.0, 43.578]], "sites_fractional": [["Si", 0.0011, 0.5011, 0.6287], ["Si", 0.1665, 0.8331, 0.6289], ["Si", 0.9984, 0.9976, 0.628], ["Si", 0.1694, 0.3294, 0.6288], ["Si", 0.3318, 0.6649, 0.6301], ["Si", 0.3341, 0.1666, 0.6292], ["Si", 0.5033, 0.5022, 0.631], ["Si", 0.6666, 0.833, 0.6303], ["Si", 0.4991, 0.9979, 0.629], ["Si", 0.6666, 0.3314, 0.6299], ["Si", 0.8305, 0.6632, 0.6297], ["Si", 0.8299, 0.1628, 0.6282], ["C", 0.1663, 0.6662, 0.6145], ["C", 0.3328, 0.9995, 0.6149], ["C", 0.1669, 0.1644, 0.6139], ["C", 0.3338, 0.4988, 0.6158], ["C", 0.498, 0.8309, 0.6151], ["C", 0.5007, 0.3334, 0.6156], ["C", 0.6675, 0.6662, 0.6145], ["C", 0.8334, 0.9998, 0.6143], ["C", 0.6656, 0.1652, 0.6142], ["C", 0.8337, 0.4985, 0.615], ["C", 0.9982, 0.8303, 0.6151], ["C", 0.001, 0.3326, 0.6157], ["Si", 0.1666, 0.6667, 0.5712], ["Si", 0.3332, 1.0, 0.5713], ["Si", 0.1669, 0.1665, 0.5709], ["Si", 0.3339, 0.5001, 0.5718], ["Si", 0.4995, 0.8325, 0.5717], ["Si", 0.5003, 0.3337, 0.5718], ["Si", 0.6668, 0.6664, 0.5716], ["Si", 0.833, 0.9997, 0.5712], ["Si", 0.6663, 0.1664, 0.5711], ["Si", 0.8332, 0.4999, 0.5714], ["Si", 0.9992, 0.8324, 0.5713], ["Si", 0.0002, 0.3333, 0.5714], ["C", 0.1667, 0.5, 0.5567], ["C", 0.3333, 0.8333, 0.5567], ["C", 0.1667, 1.0, 0.5567], ["C", 0.3333, 0.3333, 0.5567], ["C", 0.5, 0.6667, 0.5567], ["C", 0.5, 0.1667, 0.5567], ["C", 0.6667, 0.5, 0.5567], ["C", 0.8333, 0.8333, 0.5567], ["C", 0.6667, 1.0, 0.5567], ["C", 0.8333, 0.3333, 0.5567], ["C", 0.0, 0.6667, 0.5567], ["C", 0.0, 0.1667, 0.5567], ["Si", 0.1667, 0.5, 0.5133], ["Si", 0.3333, 0.8333, 0.5133], ["Si", 0.1667, 1.0, 0.5133], ["Si", 0.3333, 0.3333, 0.5133], ["Si", 0.5, 0.6667, 0.5133], ["Si", 0.5, 0.1667, 0.5133], ["Si", 0.6667, 0.5, 0.5133], ["Si", 0.8333, 0.8333, 0.5133], ["Si", 0.6667, 1.0, 0.5133], ["Si", 0.8333, 0.3333, 0.5133], ["Si", 0.0, 0.6667, 0.5133], ["Si", 0.0, 0.1667, 0.5133], ["C", 0.1667, 0.6667, 0.4988], ["C", 0.3333, 0.0, 0.4988], ["C", 0.1667, 0.1667, 0.4988], ["C", 0.3333, 0.5, 0.4988], ["C", 0.5, 0.8333, 0.4988], ["C", 0.5, 0.3333, 0.4988], ["C", 0.6667, 0.6667, 0.4988], ["C", 0.8333, 0.0, 0.4988], ["C", 0.6667, 0.1667, 0.4988], ["C", 0.8333, 0.5, 0.4988], ["C", 0.0, 0.8333, 0.4988], ["C", 0.0, 0.3333, 0.4988], ["Si", 0.1667, 0.6667, 0.4555], ["Si", 0.3333, 0.0, 0.4555], ["Si", 0.1667, 0.1667, 0.4555], ["Si", 0.3333, 0.5, 0.4555], ["Si", 0.5, 0.8333, 0.4555], ["Si", 0.5, 0.3333, 0.4555], ["Si", 0.6667, 0.6667, 0.4555], ["Si", 0.8333, 0.0, 0.4555], ["Si", 0.6667, 0.1667, 0.4555], ["Si", 0.8333, 0.5, 0.4555], ["Si", 0.0, 0.8333, 0.4555], ["Si", 0.0, 0.3333, 0.4555], ["C", 1.0, 0.5, 0.4412], ["C", 0.1667, 0.8333, 0.4412], ["C", 0.0, 0.0, 0.4412], ["C", 0.1667, 0.3333, 0.4412], ["C", 0.3333, 0.6667, 0.4412], ["C", 0.3333, 0.1667, 0.4412], ["C", 0.5, 0.5, 0.4412], ["C", 0.6667, 0.8333, 0.4412], ["C", 0.5, 1.0, 0.4412], ["C", 0.6667, 0.3333, 0.4412], ["C", 0.8333, 0.6667, 0.4412], ["C", 0.8333, 0.1667, 0.4412], ["Si", 1.0, 0.5, 0.3977], ["Si", 0.1667, 0.8333, 0.3977], ["Si", 0.0, 0.0, 0.3977], ["Si", 0.1667, 0.3333, 0.3977], ["Si", 0.3333, 0.6667, 0.3977], ["Si", 0.3333, 0.1667, 0.3977], ["Si", 0.5, 0.5, 0.3977], ["Si", 0.6667, 0.8333, 0.3977], ["Si", 0.5, 1.0, 0.3977], ["Si", 0.6667, 0.3333, 0.3977], ["Si", 0.8333, 0.6667, 0.3977], ["Si", 0.8333, 0.1667, 0.3977], ["C", 0.1667, 0.6667, 0.3833], ["C", 0.3333, 0.0, 0.3833], ["C", 0.1667, 0.1667, 0.3833], ["C", 0.3333, 0.5, 0.3833], ["C", 0.5, 0.8333, 0.3833], ["C", 0.5, 0.3333, 0.3833], ["C", 0.6667, 0.6667, 0.3833], ["C", 0.8333, 0.0, 0.3833], ["C", 0.6667, 0.1667, 0.3833], ["C", 0.8333, 0.5, 0.3833], ["C", 0.0, 0.8333, 0.3833], ["C", 0.0, 0.3333, 0.3833], ["H", 0.1667, 0.6667, 0.3587], ["H", 0.3333, 0.0, 0.3587], ["H", 0.1667, 0.1667, 0.3587], ["H", 0.3333, 0.5, 0.3587], ["H", 0.5, 0.8333, 0.3587], ["H", 0.5, 0.3333, 0.3587], ["H", 0.6667, 0.6667, 0.3587], ["H", 0.8333, 0.0, 0.3587], ["H", 0.6667, 0.1667, 0.3587], ["H", 0.8333, 0.5, 0.3587], ["H", 0.0, 0.8333, 0.3587], ["H", 0.0, 0.3333, 0.3587], ["Si", 0.0014, 0.5067, 0.9999], ["Si", 0.17, 0.8407, 0.9989], ["Si", 0.998, 0.0047, 0.9981], ["Si", 0.1707, 0.3403, 0.9995], ["Si", 0.3347, 0.6719, 0.0001], ["Si", 0.3371, 0.1763, 0.998], ["Si", 0.502, 0.5065, 0.0002], ["Si", 0.6673, 0.8392, 0.0011], ["Si", 0.5023, 0.0061, 0.0002], ["Si", 0.6702, 0.3413, 0.0002], ["Si", 0.8347, 0.6725, 0.0002], ["Si", 0.8352, 0.1739, 0.0007], ["C", 0.1681, 0.6731, 0.0139], ["C", 0.3353, 0.0072, 0.0136], ["C", 0.1671, 0.1705, 0.0131], ["C", 0.3351, 0.5053, 0.0144], ["C", 0.5009, 0.8387, 0.0145], ["C", 0.5018, 0.3392, 0.0142], ["C", 0.6685, 0.6722, 0.0144], ["C", 0.8346, 0.0054, 0.0145], ["C", 0.6676, 0.1721, 0.0144], ["C", 0.8357, 0.5066, 0.015], ["C", 0.0022, 0.8396, 0.0132], ["C", 0.0038, 0.3404, 0.0141], ["Si", 0.1667, 0.6678, 0.0575], ["Si", 0.3335, 0.0014, 0.0573], ["Si", 0.1667, 0.167, 0.057], ["Si", 0.3333, 0.5006, 0.0577], ["Si", 0.5001, 0.8343, 0.0579], ["Si", 0.4999, 0.3339, 0.0575], ["Si", 0.667, 0.6673, 0.0579], ["Si", 0.834, 0.001, 0.0578], ["Si", 0.6665, 0.1674, 0.0578], ["Si", 0.8337, 0.5012, 0.0579], ["Si", 0.0007, 0.8346, 0.0573], ["Si", 0.001, 0.3347, 0.0576], ["C", 0.1667, 0.5, 0.0721], ["C", 0.3333, 0.8333, 0.0721], ["C", 0.1667, 1.0, 0.0721], ["C", 0.3333, 0.3333, 0.0721], ["C", 0.5, 0.6667, 0.0721], ["C", 0.5, 0.1667, 0.0721], ["C", 0.6667, 0.5, 0.0721], ["C", 0.8333, 0.8333, 0.0721], ["C", 0.6667, 1.0, 0.0721], ["C", 0.8333, 0.3333, 0.0721], ["C", 0.0, 0.6667, 0.0721], ["C", 0.0, 0.1667, 0.0721], ["Si", 0.1667, 0.5, 0.1156], ["Si", 0.3333, 0.8333, 0.1156], ["Si", 0.1667, 1.0, 0.1156], ["Si", 0.3333, 0.3333, 0.1156], ["Si", 0.5, 0.6667, 0.1156], ["Si", 0.5, 0.1667, 0.1156], ["Si", 0.6667, 0.5, 0.1156], ["Si", 0.8333, 0.8333, 0.1156], ["Si", 0.6667, 1.0, 0.1156], ["Si", 0.8333, 0.3333, 0.1156], ["Si", 0.0, 0.6667, 0.1156], ["Si", 0.0, 0.1667, 0.1156], ["C", 0.1667, 0.6667, 0.13], ["C", 0.3333, 0.0, 0.13], ["C", 0.1667, 0.1667, 0.13], ["C", 0.3333, 0.5, 0.13], ["C", 0.5, 0.8333, 0.13], ["C", 0.5, 0.3333, 0.13], ["C", 0.6667, 0.6667, 0.13], ["C", 0.8333, 0.0, 0.13], ["C", 0.6667, 0.1667, 0.13], ["C", 0.8333, 0.5, 0.13], ["C", 0.0, 0.8333, 0.13], ["C", 0.0, 0.3333, 0.13], ["Si", 0.1667, 0.6667, 0.1733], ["Si", 0.3333, 0.0, 0.1733], ["Si", 0.1667, 0.1667, 0.1733], ["Si", 0.3333, 0.5, 0.1733], ["Si", 0.5, 0.8333, 0.1733], ["Si", 0.5, 0.3333, 0.1733], ["Si", 0.6667, 0.6667, 0.1733], ["Si", 0.8333, 0.0, 0.1733], ["Si", 0.6667, 0.1667, 0.1733], ["Si", 0.8333, 0.5, 0.1733], ["Si", 0.0, 0.8333, 0.1733], ["Si", 0.0, 0.3333, 0.1733], ["C", 1.0, 0.5, 0.1877], ["C", 0.1667, 0.8333, 0.1877], ["C", 0.0, 0.0, 0.1877], ["C", 0.1667, 0.3333, 0.1877], ["C", 0.3333, 0.6667, 0.1877], ["C", 0.3333, 0.1667, 0.1877], ["C", 0.5, 0.5, 0.1877], ["C", 0.6667, 0.8333, 0.1877], ["C", 0.5, 1.0, 0.1877], ["C", 0.6667, 0.3333, 0.1877], ["C", 0.8333, 0.6667, 0.1877], ["C", 0.8333, 0.1667, 0.1877], ["Si", 1.0, 0.5, 0.2311], ["Si", 0.1667, 0.8333, 0.2311], ["Si", 0.0, 0.0, 0.2311], ["Si", 0.1667, 0.3333, 0.2311], ["Si", 0.3333, 0.6667, 0.2311], ["Si", 0.3333, 0.1667, 0.2311], ["Si", 0.5, 0.5, 0.2311], ["Si", 0.6667, 0.8333, 0.2311], ["Si", 0.5, 1.0, 0.2311], ["Si", 0.6667, 0.3333, 0.2311], ["Si", 0.8333, 0.6667, 0.2311], ["Si", 0.8333, 0.1667, 0.2311], ["C", 0.1667, 0.6667, 0.2456], ["C", 0.3333, 0.0, 0.2456], ["C", 0.1667, 0.1667, 0.2456], ["C", 0.3333, 0.5, 0.2456], ["C", 0.5, 0.8333, 0.2456], ["C", 0.5, 0.3333, 0.2456], ["C", 0.6667, 0.6667, 0.2456], ["C", 0.8333, 0.0, 0.2456], ["C", 0.6667, 0.1667, 0.2456], ["C", 0.8333, 0.5, 0.2456], ["C", 0.0, 0.8333, 0.2456], ["C", 0.0, 0.3333, 0.2456], ["H", 0.1667, 0.6667, 0.2701], ["H", 0.3333, 0.0, 0.2701], ["H", 0.1667, 0.1667, 0.2701], ["H", 0.3333, 0.5, 0.2701], ["H", 0.5, 0.8333, 0.2701], ["H", 0.5, 0.3333, 0.2701], ["H", 0.6667, 0.6667, 0.2701], ["H", 0.8333, 0.0, 0.2701], ["H", 0.6667, 0.1667, 0.2701], ["H", 0.8333, 0.5, 0.2701], ["H", 0.0, 0.8333, 0.2701], ["H", 0.0, 0.3333, 0.2701], ["O", 0.8328, 0.0306, 0.9087], ["Zr", 0.5704, 0.3724, 0.7604], ["Zr", 0.1722, 0.0244, 0.9315], ["O", 0.2367, 0.7196, 0.8946], ["Ti", 0.8558, 0.2121, 0.8228], ["Ti", 0.3202, 0.4999, 0.741], ["N", 0.9852, 0.9976, 0.9576], ["Ti", 0.035, 0.8921, 0.8142], ["O", 0.1842, 0.8549, 0.9605], ["O", 0.0372, 0.7162, 0.839], ["O", 0.4994, 0.1814, 0.8472], ["Zr", 0.8738, 0.0259, 0.7528], ["N", 0.3371, 0.0058, 0.9089], ["O", 0.1779, 0.2103, 0.9079], ["O", 0.8388, 0.3728, 0.8375], ["O", 0.1612, 0.3094, 0.6673], ["O", 0.9965, 0.2075, 0.8435], ["O", 0.8436, 0.1837, 0.9637], ["O", 0.3493, 0.3532, 0.7482], ["N", 0.6788, 0.3317, 0.6694], ["Zr", 0.5301, 0.8305, 0.751], ["O", 0.4952, 0.5093, 0.9628], ["O", 0.7688, 0.416, 0.7796], ["O", 0.0097, 0.9985, 0.6657], ["O", 0.1715, 0.8554, 0.7841], ["N", 0.8362, 0.3302, 0.7172], ["O", 0.3096, 0.6597, 0.6676], ["O", 0.8246, 0.5262, 0.9], ["O", 0.8235, 0.6449, 0.6681], ["Ti", 0.8036, 0.875, 0.9349], ["O", 0.6735, 0.0117, 0.7318], ["O", 0.7393, 0.545, 0.843], ["Ti", 0.8791, 0.5469, 0.8142], ["N", 0.839, 0.8421, 0.7285], ["O", 0.8341, 0.6709, 0.9619], ["O", 0.9911, 0.5138, 0.9621], ["O", 0.3476, 0.8359, 0.7284], ["N", 0.8933, 0.2141, 0.7804], ["Zr", 0.3421, 0.8261, 0.9324], ["Zr", 0.193, 0.7052, 0.6964], ["Zr", 0.2436, 0.7225, 0.805], ["O", 0.4383, 0.9018, 0.7838], ["N", 0.3632, 0.8605, 0.841], ["Zr", 0.9979, 0.3165, 0.6919], ["O", 0.0056, 0.5034, 0.6682], ["O", 0.0027, 0.6445, 0.7226], ["O", 0.1777, 0.3432, 0.9613], ["O", 0.4854, 0.651, 0.7252], ["O", 0.499, 0.0077, 0.9618], ["O", 0.0221, 0.1723, 0.7201], ["Zr", 0.6686, 0.6887, 0.6938], ["O", 0.168, 0.8286, 0.6669], ["O", 0.8627, 0.8379, 0.8375], ["Zr", 0.9959, 0.2206, 0.9329], ["O", 0.0284, 0.3537, 0.9004], ["O", 0.1737, 0.9829, 0.7284], ["Zr", 0.2221, 0.8894, 0.8706], ["N", 0.5412, 0.6774, 0.8362], ["Zr", 0.9351, 0.3967, 0.759], ["Zr", 0.6351, 0.1478, 0.6974], ["O", 0.8275, 0.1688, 0.6667], ["Ti", 0.502, 0.0466, 0.8224], ["Zr", 0.1572, 0.1117, 0.6947], ["Ti", 0.6945, 0.7149, 0.8081], ["Zr", 0.3919, 0.4946, 0.813], ["O", 0.3351, 0.6837, 0.9629], ["O", 0.4666, 0.1611, 0.7865], ["Zr", 0.5264, 0.182, 0.9326], ["O", 0.6883, 0.8526, 0.7811], ["N", 0.3437, 0.1879, 0.958], ["Ti", 0.6847, 0.0409, 0.8845], ["O", 0.0064, 0.9835, 0.7799], ["O", 0.5248, 0.8719, 0.9001], ["O", 0.6697, 0.8408, 0.9632], ["O", 0.6852, 0.4958, 0.7236], ["O", 0.142, 0.4761, 0.7263], ["N", 0.6757, 0.0624, 0.8393], ["O", 0.5011, 0.1719, 0.7276], ["Zr", 0.3498, 0.0074, 0.7546], ["O", 0.8774, 0.7015, 0.7898], ["Zr", 0.9788, 0.7978, 0.7471], ["Zr", 0.166, 0.3469, 0.8686], ["O", 0.3212, 0.1643, 0.667], ["Zr", 0.6645, 0.3425, 0.8694], ["Zr", 0.407, 0.6995, 0.8688], ["O", 0.0396, 0.8613, 0.8975], ["Zr", 0.3781, 0.3876, 0.9286], ["O", 0.2406, 0.5505, 0.8391], ["O", 0.1748, 0.0044, 0.8395], ["O", 0.7306, 0.7368, 0.9048], ["O", 0.0426, 0.5549, 0.7926], ["O", 0.3509, 0.5151, 0.8958], ["O", 0.5049, 0.0086, 0.6664], ["Ti", 0.8356, 0.5127, 0.9428], ["O", 0.5141, 0.514, 0.6679], ["N", 0.6767, 0.8352, 0.6683], ["N", 0.6777, 0.1952, 0.8991], ["N", 0.5739, 0.5303, 0.7887], ["Ti", 0.8074, 0.4801, 0.6945], ["O", 0.3137, 0.3355, 0.8414], ["Zr", 0.8556, 0.7127, 0.8757], ["N", 0.6808, 0.3531, 0.9609], ["O", 0.5175, 0.3419, 0.9047], ["O", 0.3285, 0.6031, 0.7773]]}, "structure_after_r2scan": {"lattice_angstrom": [[9.228, 5.328, 0.0], [-9.228, 5.328, 0.0], [0.0, 0.0, 43.578]], "sites_fractional": [["Si", 0.9999, 0.4983, 0.6287], ["Si", 0.1656, 0.8305, 0.6287], ["Si", 0.9978, 0.995, 0.6278], ["Si", 0.1682, 0.3267, 0.6287], ["Si", 0.3306, 0.6623, 0.6298], ["Si", 0.3323, 0.1637, 0.629], ["Si", 0.5013, 0.499, 0.6307], ["Si", 0.6655, 0.8301, 0.6302], ["Si", 0.498, 0.9954, 0.6286], ["Si", 0.6649, 0.3282, 0.6297], ["Si", 0.8298, 0.6603, 0.6295], ["Si", 0.8284, 0.1599, 0.628], ["C", 0.1652, 0.6638, 0.6144], ["C", 0.3319, 0.9972, 0.6148], ["C", 0.1658, 0.1621, 0.6138], ["C", 0.3326, 0.4965, 0.6157], ["C", 0.4972, 0.8287, 0.6151], ["C", 0.4992, 0.3308, 0.6155], ["C", 0.6665, 0.6636, 0.6145], ["C", 0.8325, 0.9972, 0.6144], ["C", 0.6645, 0.1627, 0.6141], ["C", 0.8326, 0.4959, 0.6149], ["C", 0.9974, 0.8278, 0.615], ["C", 0.9998, 0.3301, 0.6157], ["Si", 0.1664, 0.6662, 0.5711], ["Si", 0.333, 0.9995, 0.5713], ["Si", 0.1667, 0.1661, 0.5709], ["Si", 0.3336, 0.4996, 0.5717], ["Si", 0.4994, 0.8321, 0.5716], ["Si", 0.5, 0.3331, 0.5717], ["Si", 0.6666, 0.666, 0.5715], ["Si", 0.8329, 0.9993, 0.5712], ["Si", 0.6661, 0.1659, 0.571], ["Si", 0.833, 0.4994, 0.5713], ["Si", 0.999, 0.8319, 0.5713], ["Si", 0.0001, 0.3329, 0.5714], ["C", 0.1667, 0.5, 0.5567], ["C", 0.3333, 0.8333, 0.5567], ["C", 0.1667, 1.0, 0.5567], ["C", 0.3333, 0.3333, 0.5567], ["C", 0.5, 0.6667, 0.5567], ["C", 0.5, 0.1667, 0.5567], ["C", 0.6667, 0.5, 0.5567], ["C", 0.8333, 0.8333, 0.5567], ["C", 0.6667, 1.0, 0.5567], ["C", 0.8333, 0.3333, 0.5567], ["C", 0.0, 0.6667, 0.5567], ["C", 0.0, 0.1667, 0.5567], ["Si", 0.1667, 0.5, 0.5133], ["Si", 0.3333, 0.8333, 0.5133], ["Si", 0.1667, 1.0, 0.5133], ["Si", 0.3333, 0.3333, 0.5133], ["Si", 0.5, 0.6667, 0.5133], ["Si", 0.5, 0.1667, 0.5133], ["Si", 0.6667, 0.5, 0.5133], ["Si", 0.8333, 0.8333, 0.5133], ["Si", 0.6667, 1.0, 0.5133], ["Si", 0.8333, 0.3333, 0.5133], ["Si", 0.0, 0.6667, 0.5133], ["Si", 0.0, 0.1667, 0.5133], ["C", 0.1667, 0.6667, 0.4988], ["C", 0.3333, 0.0, 0.4988], ["C", 0.1667, 0.1667, 0.4988], ["C", 0.3333, 0.5, 0.4988], ["C", 0.5, 0.8333, 0.4988], ["C", 0.5, 0.3333, 0.4988], ["C", 0.6667, 0.6667, 0.4988], ["C", 0.8333, 0.0, 0.4988], ["C", 0.6667, 0.1667, 0.4988], ["C", 0.8333, 0.5, 0.4988], ["C", 0.0, 0.8333, 0.4988], ["C", 0.0, 0.3333, 0.4988], ["Si", 0.1667, 0.6667, 0.4555], ["Si", 0.3333, 0.0, 0.4555], ["Si", 0.1667, 0.1667, 0.4555], ["Si", 0.3333, 0.5, 0.4555], ["Si", 0.5, 0.8333, 0.4555], ["Si", 0.5, 0.3333, 0.4555], ["Si", 0.6667, 0.6667, 0.4555], ["Si", 0.8333, 0.0, 0.4555], ["Si", 0.6667, 0.1667, 0.4555], ["Si", 0.8333, 0.5, 0.4555], ["Si", 0.0, 0.8333, 0.4555], ["Si", 0.0, 0.3333, 0.4555], ["C", 1.0, 0.5, 0.4412], ["C", 0.1667, 0.8333, 0.4412], ["C", 0.0, 0.0, 0.4412], ["C", 0.1667, 0.3333, 0.4412], ["C", 0.3333, 0.6667, 0.4412], ["C", 0.3333, 0.1667, 0.4412], ["C", 0.5, 0.5, 0.4412], ["C", 0.6667, 0.8333, 0.4412], ["C", 0.5, 1.0, 0.4412], ["C", 0.6667, 0.3333, 0.4412], ["C", 0.8333, 0.6667, 0.4412], ["C", 0.8333, 0.1667, 0.4412], ["Si", 1.0, 0.5, 0.3977], ["Si", 0.1667, 0.8333, 0.3977], ["Si", 0.0, 0.0, 0.3977], ["Si", 0.1667, 0.3333, 0.3977], ["Si", 0.3333, 0.6667, 0.3977], ["Si", 0.3333, 0.1667, 0.3977], ["Si", 0.5, 0.5, 0.3977], ["Si", 0.6667, 0.8333, 0.3977], ["Si", 0.5, 1.0, 0.3977], ["Si", 0.6667, 0.3333, 0.3977], ["Si", 0.8333, 0.6667, 0.3977], ["Si", 0.8333, 0.1667, 0.3977], ["C", 0.1667, 0.6667, 0.3833], ["C", 0.3333, 0.0, 0.3833], ["C", 0.1667, 0.1667, 0.3833], ["C", 0.3333, 0.5, 0.3833], ["C", 0.5, 0.8333, 0.3833], ["C", 0.5, 0.3333, 0.3833], ["C", 0.6667, 0.6667, 0.3833], ["C", 0.8333, 0.0, 0.3833], ["C", 0.6667, 0.1667, 0.3833], ["C", 0.8333, 0.5, 0.3833], ["C", 0.0, 0.8333, 0.3833], ["C", 0.0, 0.3333, 0.3833], ["H", 0.1667, 0.6667, 0.3587], ["H", 0.3333, 0.0, 0.3587], ["H", 0.1667, 0.1667, 0.3587], ["H", 0.3333, 0.5, 0.3587], ["H", 0.5, 0.8333, 0.3587], ["H", 0.5, 0.3333, 0.3587], ["H", 0.6667, 0.6667, 0.3587], ["H", 0.8333, 0.0, 0.3587], ["H", 0.6667, 0.1667, 0.3587], ["H", 0.8333, 0.5, 0.3587], ["H", 0.0, 0.8333, 0.3587], ["H", 0.0, 0.3333, 0.3587], ["Si", 0.0003, 0.504, 0.9998], ["Si", 0.169, 0.8373, 0.9992], ["Si", 0.997, 0.0014, 0.9983], ["Si", 0.1694, 0.3373, 0.9994], ["Si", 0.3335, 0.6686, 0.0003], ["Si", 0.336, 0.1727, 0.9981], ["Si", 0.5008, 0.5036, 0.0001], ["Si", 0.6664, 0.8364, 0.0011], ["Si", 0.5011, 0.0025, 0.0003], ["Si", 0.6687, 0.3382, 0.0001], ["Si", 0.8335, 0.6702, 0.0002], ["Si", 0.834, 0.1709, 0.0006], ["C", 0.1671, 0.6701, 0.0139], ["C", 0.3345, 0.0041, 0.0136], ["C", 0.1664, 0.1681, 0.013], ["C", 0.334, 0.5026, 0.0143], ["C", 0.5001, 0.8358, 0.0145], ["C", 0.5009, 0.3367, 0.0141], ["C", 0.6674, 0.6697, 0.0143], ["C", 0.8335, 0.003, 0.0144], ["C", 0.6667, 0.1694, 0.0143], ["C", 0.8346, 0.5044, 0.0147], ["C", 0.0014, 0.8367, 0.0132], ["C", 0.0026, 0.338, 0.0139], ["Si", 0.1664, 0.6672, 0.0575], ["Si", 0.3334, 0.001, 0.0573], ["Si", 0.1664, 0.1665, 0.057], ["Si", 0.3331, 0.5001, 0.0577], ["Si", 0.5, 0.8338, 0.0579], ["Si", 0.4998, 0.3334, 0.0575], ["Si", 0.6667, 0.6668, 0.0578], ["Si", 0.8337, 0.0005, 0.0577], ["Si", 0.6664, 0.167, 0.0577], ["Si", 0.8334, 0.5007, 0.0579], ["Si", 0.0004, 0.834, 0.0573], ["Si", 0.0008, 0.3344, 0.0575], ["C", 0.1667, 0.5, 0.0721], ["C", 0.3333, 0.8333, 0.0721], ["C", 0.1667, 1.0, 0.0721], ["C", 0.3333, 0.3333, 0.0721], ["C", 0.5, 0.6667, 0.0721], ["C", 0.5, 0.1667, 0.0721], ["C", 0.6667, 0.5, 0.0721], ["C", 0.8333, 0.8333, 0.0721], ["C", 0.6667, 1.0, 0.0721], ["C", 0.8333, 0.3333, 0.0721], ["C", 0.0, 0.6667, 0.0721], ["C", 0.0, 0.1667, 0.0721], ["Si", 0.1667, 0.5, 0.1156], ["Si", 0.3333, 0.8333, 0.1156], ["Si", 0.1667, 1.0, 0.1156], ["Si", 0.3333, 0.3333, 0.1156], ["Si", 0.5, 0.6667, 0.1156], ["Si", 0.5, 0.1667, 0.1156], ["Si", 0.6667, 0.5, 0.1156], ["Si", 0.8333, 0.8333, 0.1156], ["Si", 0.6667, 1.0, 0.1156], ["Si", 0.8333, 0.3333, 0.1156], ["Si", 0.0, 0.6667, 0.1156], ["Si", 0.0, 0.1667, 0.1156], ["C", 0.1667, 0.6667, 0.13], ["C", 0.3333, 0.0, 0.13], ["C", 0.1667, 0.1667, 0.13], ["C", 0.3333, 0.5, 0.13], ["C", 0.5, 0.8333, 0.13], ["C", 0.5, 0.3333, 0.13], ["C", 0.6667, 0.6667, 0.13], ["C", 0.8333, 0.0, 0.13], ["C", 0.6667, 0.1667, 0.13], ["C", 0.8333, 0.5, 0.13], ["C", 0.0, 0.8333, 0.13], ["C", 0.0, 0.3333, 0.13], ["Si", 0.1667, 0.6667, 0.1733], ["Si", 0.3333, 0.0, 0.1733], ["Si", 0.1667, 0.1667, 0.1733], ["Si", 0.3333, 0.5, 0.1733], ["Si", 0.5, 0.8333, 0.1733], ["Si", 0.5, 0.3333, 0.1733], ["Si", 0.6667, 0.6667, 0.1733], ["Si", 0.8333, 0.0, 0.1733], ["Si", 0.6667, 0.1667, 0.1733], ["Si", 0.8333, 0.5, 0.1733], ["Si", 0.0, 0.8333, 0.1733], ["Si", 0.0, 0.3333, 0.1733], ["C", 1.0, 0.5, 0.1877], ["C", 0.1667, 0.8333, 0.1877], ["C", 0.0, 0.0, 0.1877], ["C", 0.1667, 0.3333, 0.1877], ["C", 0.3333, 0.6667, 0.1877], ["C", 0.3333, 0.1667, 0.1877], ["C", 0.5, 0.5, 0.1877], ["C", 0.6667, 0.8333, 0.1877], ["C", 0.5, 1.0, 0.1877], ["C", 0.6667, 0.3333, 0.1877], ["C", 0.8333, 0.6667, 0.1877], ["C", 0.8333, 0.1667, 0.1877], ["Si", 1.0, 0.5, 0.2311], ["Si", 0.1667, 0.8333, 0.2311], ["Si", 0.0, 0.0, 0.2311], ["Si", 0.1667, 0.3333, 0.2311], ["Si", 0.3333, 0.6667, 0.2311], ["Si", 0.3333, 0.1667, 0.2311], ["Si", 0.5, 0.5, 0.2311], ["Si", 0.6667, 0.8333, 0.2311], ["Si", 0.5, 1.0, 0.2311], ["Si", 0.6667, 0.3333, 0.2311], ["Si", 0.8333, 0.6667, 0.2311], ["Si", 0.8333, 0.1667, 0.2311], ["C", 0.1667, 0.6667, 0.2456], ["C", 0.3333, 0.0, 0.2456], ["C", 0.1667, 0.1667, 0.2456], ["C", 0.3333, 0.5, 0.2456], ["C", 0.5, 0.8333, 0.2456], ["C", 0.5, 0.3333, 0.2456], ["C", 0.6667, 0.6667, 0.2456], ["C", 0.8333, 0.0, 0.2456], ["C", 0.6667, 0.1667, 0.2456], ["C", 0.8333, 0.5, 0.2456], ["C", 0.0, 0.8333, 0.2456], ["C", 0.0, 0.3333, 0.2456], ["H", 0.1667, 0.6667, 0.2701], ["H", 0.3333, 0.0, 0.2701], ["H", 0.1667, 0.1667, 0.2701], ["H", 0.3333, 0.5, 0.2701], ["H", 0.5, 0.8333, 0.2701], ["H", 0.5, 0.3333, 0.2701], ["H", 0.6667, 0.6667, 0.2701], ["H", 0.8333, 0.0, 0.2701], ["H", 0.6667, 0.1667, 0.2701], ["H", 0.8333, 0.5, 0.2701], ["H", 0.0, 0.8333, 0.2701], ["H", 0.0, 0.3333, 0.2701], ["O", 0.8299, 0.019, 0.9094], ["Zr", 0.5658, 0.3619, 0.76], ["Zr", 0.1699, 0.0156, 0.9319], ["O", 0.2349, 0.713, 0.8951], ["Ti", 0.8512, 0.2001, 0.8233], ["Ti", 0.3172, 0.4925, 0.7405], ["N", 0.9845, 0.9928, 0.9577], ["Ti", 0.0289, 0.8817, 0.8139], ["O", 0.1812, 0.8482, 0.9607], ["O", 0.0347, 0.7047, 0.8387], ["O", 0.4949, 0.1684, 0.8472], ["Zr", 0.8684, 0.0163, 0.7522], ["N", 0.3349, 0.9988, 0.9089], ["O", 0.1749, 0.2001, 0.908], ["O", 0.8297, 0.3589, 0.8372], ["O", 0.1594, 0.3056, 0.6671], ["O", 0.9911, 0.1963, 0.8442], ["O", 0.8416, 0.1793, 0.9635], ["O", 0.345, 0.3444, 0.747], ["N", 0.6765, 0.326, 0.6692], ["Zr", 0.5239, 0.8221, 0.7513], ["O", 0.4948, 0.5034, 0.9626], ["O", 0.7651, 0.4084, 0.7793], ["O", 0.0079, 0.9944, 0.6656], ["O", 0.1643, 0.8433, 0.7837], ["N", 0.8329, 0.3236, 0.7168], ["O", 0.3081, 0.6555, 0.6673], ["O", 0.8214, 0.5165, 0.9005], ["O", 0.821, 0.6398, 0.6679], ["Ti", 0.8022, 0.8624, 0.9356], ["O", 0.669, 0.0023, 0.7318], ["O", 0.7356, 0.5336, 0.8434], ["Ti", 0.8742, 0.5359, 0.8144], ["N", 0.8337, 0.832, 0.7284], ["O", 0.8314, 0.6689, 0.9616], ["O", 0.9894, 0.5109, 0.9619], ["O", 0.3444, 0.8299, 0.7281], ["N", 0.8856, 0.2035, 0.7806], ["Zr", 0.3391, 0.8182, 0.9328], ["Zr", 0.1902, 0.6991, 0.6958], ["Zr", 0.2353, 0.7124, 0.8052], ["O", 0.4316, 0.8925, 0.784], ["N", 0.3597, 0.8494, 0.841], ["Zr", 0.9955, 0.3092, 0.6914], ["O", 0.0034, 0.4986, 0.6681], ["O", 0.9996, 0.6372, 0.7224], ["O", 0.1751, 0.3369, 0.9612], ["O", 0.4815, 0.6447, 0.7248], ["O", 0.4979, 0.0018, 0.9619], ["O", 0.0168, 0.1642, 0.7199], ["Zr", 0.6633, 0.6819, 0.6934], ["O", 0.1655, 0.8235, 0.6667], ["O", 0.8586, 0.8262, 0.8376], ["Zr", 0.9923, 0.21, 0.9331], ["O", 0.0238, 0.3412, 0.9003], ["O", 0.1685, 0.975, 0.7284], ["Zr", 0.2207, 0.8822, 0.8707], ["N", 0.5363, 0.6671, 0.8362], ["Zr", 0.9288, 0.3869, 0.759], ["Zr", 0.6318, 0.1405, 0.6971], ["O", 0.8243, 0.1631, 0.6664], ["Ti", 0.4998, 0.0337, 0.8226], ["Zr", 0.1556, 0.1062, 0.6946], ["Ti", 0.6881, 0.7042, 0.808], ["Zr", 0.3858, 0.4853, 0.8129], ["O", 0.3335, 0.6771, 0.963], ["O", 0.4652, 0.1531, 0.7859], ["Zr", 0.5247, 0.1742, 0.9329], ["O", 0.6819, 0.8425, 0.7809], ["N", 0.3419, 0.1812, 0.9579], ["Ti", 0.6837, 0.0305, 0.885], ["O", 0.9994, 0.972, 0.7796], ["O", 0.5228, 0.8623, 0.9001], ["O", 0.6677, 0.835, 0.9631], ["O", 0.6809, 0.4877, 0.7235], ["O", 0.1415, 0.4705, 0.7253], ["N", 0.6719, 0.0465, 0.8396], ["O", 0.4953, 0.1634, 0.727], ["Zr", 0.3447, 0.999, 0.7542], ["O", 0.8724, 0.6898, 0.7901], ["Zr", 0.974, 0.7876, 0.7471], ["Zr", 0.1636, 0.3348, 0.869], ["O", 0.3184, 0.159, 0.6667], ["Zr", 0.6583, 0.3309, 0.8694], ["Zr", 0.4028, 0.6887, 0.8692], ["O", 0.0372, 0.8524, 0.8977], ["Zr", 0.3745, 0.3789, 0.9293], ["O", 0.2375, 0.5398, 0.8396], ["O", 0.1704, 0.9931, 0.8392], ["O", 0.7285, 0.7276, 0.9046], ["O", 0.0378, 0.5408, 0.7931], ["O", 0.3477, 0.5039, 0.8958], ["O", 0.5029, 0.004, 0.6661], ["Ti", 0.8332, 0.5081, 0.943], ["O", 0.5115, 0.5085, 0.6677], ["N", 0.6718, 0.829, 0.6684], ["N", 0.6739, 0.1844, 0.8993], ["N", 0.5684, 0.5218, 0.7886], ["Ti", 0.8038, 0.4737, 0.6943], ["O", 0.3063, 0.3231, 0.8405], ["Zr", 0.8537, 0.7027, 0.8757], ["N", 0.6782, 0.3486, 0.9606], ["O", 0.5133, 0.3319, 0.9047], ["O", 0.3236, 0.5936, 0.7769]]}, "definitions": "The barrier for holes is the channel's valence edge less the insulator's, and that for electrons is the insulator's conduction edge less the channel's. By our own rule, the glass's valence edge passes over one filled level for every 20 anions, which in oxides usually puts it 0.2 to 0.7 eV under the highest, and with nitrogen can put it further. Its conduction edge passes over up to as many empty levels that are spread over fewer than ten atoms.", "run_times": ["r²SCAN and HSE06 on the channel's crystal (8 atoms): 8 s on 16 vCPUs (Intel Xeon).", "melt, quench and vibrations of the glass with PET-MAD, 6 runs (104 atoms): 1,707 to 2,319 s each on 4 vCPUs (AMD EPYC).", "r²SCAN relaxation of the glass in the DFT code, 6 runs (104 atoms): 176 to 435 s each on 16 vCPUs (AMD EPYC, Intel Xeon).", "levels of the glass in the DFT code, once with HSE06 and twice with dielectric-dependent PBE0, 6 runs (104 atoms): 239 to 404 s each on 16 vCPUs (AMD EPYC, Intel Xeon).", "melt and quench of the insulator on the channel with PET-MAD, 10 runs (272 atoms): 849 to 2,613 s each on 16 vCPUs (AMD EPYC, Intel Xeon).", "r²SCAN relaxation of the stack in the DFT code, 10 runs (368 atoms): 229 to 447 s each on 16 vCPUs (Intel Xeon)."]}